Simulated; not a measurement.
{"material": "amorphous In₂₀As₉Te₇₁", "family": "selector and phase-change alloys", "design": {"base": "Te", "second": "As", "second_percent": 9, "third": "In", "third_percent": 20, "fourth": null, "fourth_percent": 0}, "nominal_atomic_percent": {"As": 9.0, "In": 20.0, "Te": 71.0}, "method": "A learned potential (a NEP) cooled 6 melts of about 100 atoms (starting temperature 1200 K) at 0.7 K/ps, under 0.3 GPa, and another, PET-MAD, annealed them. r²SCAN+rVV10 then relaxed each glass's atoms and volume at 0 K. The melts were cooled under a load, which was chosen to bring six trial glasses near their measured densities. So fast a quench leaves more disorder than a real glass has, and the composition may really crystallise or unmix. VASP then calculated the cells in r²SCAN+rVV10 at one k-point, without spin. A cell counts as relaxed if no force is over 0.15 eV/Å. A learned potential proposes how the ions follow a strain or a field, and directions in which it slides are pinned. That can leave one cell's modulus a fifth too high. The moduli are Voigt's averages, an upper bound. Neighbours are counted within 0.4 Å of the sum of their covalent radii but not across four-membered rings, and their means are over the atoms. The mean bond length averages each kind of bond's median. The formation energy is from the elements' crystals and molecules, whose runs had their own cutoff and k-meshes, with no correction. The electrons' responses are plain r²SCAN's. The spectrum is of independent electrons on a finer mesh, with the empty bands raised by HSE06's shift. Tauc's line is fitted where α is 100,000 to 400,000 per cm. The index is at 1550 nm, from that spectrum alone. The index leaves out the defects' absorption, below the Tauc gap or under 0.25 eV in r²SCAN. From that cut up to the foot of the range of Tauc's fit, or to 0.2 eV above the cut if that is higher, ε₂ is capped by a curve of Tauc's form, (1 − cut/E)², which is scaled to meet the spectrum there, so that ε₂ falls to zero with no step. That shape is a choice. The index's standard error holds the cut and the cap still. A nearly gapless cell's index can be a fifth from the others'.", "check_against_measurements": {"summary": "Against measurements on chalcogenide films and glasses, this method's mean error, and its root-mean-square error in a change, were: density 3% low and 4% (32 cases, and 1 with no value); Young's modulus 14% low and 20% (32 cases); index 7% high and 11% (18 cases); dielectric constant κ 4% high and 24% (8 cases, and 2 with no value); Tauc gap 22% low and 29% (27 cases). Over amorphous materials of all sorts, they were 1% high and 2% for 50 bond lengths, and 1% high and 13% for 53 coordination numbers. Between like materials the Tauc gap did no better than predicting no change. There were too few cases to judge dielectric constant κ. No formation energy or thermal conductivity was compared. The check didn't have the cap on the spectrum, so the errors with that are untested.", "properties": {"density": {"bar": "met", "least_change_taken_as_resolved": "10%"}, "Young's modulus": {"bar": "missed, with an error in a change of 20%, against a bar of 13% and 44% for predicting no change", "least_change_taken_as_resolved": "22%"}, "refractive index": {"bar": "missed, with an error in a change of 11%, against a bar of 3.5% and 22% for predicting no change", "least_change_taken_as_resolved": "13%"}, "mean bond length": {"bar": "missed, with an error in a change of 2.7% among films, against a bar of 2% and 22% for predicting no change", "least_change_taken_as_resolved": "4%"}, "mean coordination number": {"bar": "missed, with an error in a change of 13% (15% among films), against a bar of 10% and 69% for predicting no change", "least_change_taken_as_resolved": "17%"}}, "failed": {"Tauc gap, between like materials": "an error in a change of 29%, against a bar of 9% and 24% for predicting no change"}}, "density_g_per_cm3": {"mean": 5.683, "standard_error": 0.025, "cells": 6}, "youngs_modulus_gpa": null, "refractive_index": {"mean": 4.164, "standard_error": 0.063, "cells": 4}, "tauc_gap_ev": {"mean": 0.762, "standard_error": 0.022, "cells": 4}, "mean_coordination": {"mean": 2.92, "standard_error": 0.008, "cells": 6}, "mean_bond_length_angstrom": {"mean": 2.835, "standard_error": 0.003, "cells": 6}, "formation_energy_ev_per_atom": {"mean": -0.103, "standard_error": 0.003, "cells": 6}, "reuss_lower_bound_on_youngs_modulus_gpa": null, "neighbours": {"As": {"As": {"number": 0.407, "median_distance_angstrom": 2.524}, "In": {"number": 0.037, "median_distance_angstrom": 2.739}, "Te": {"number": 2.611, "median_distance_angstrom": 2.659}}, "In": {"Te": {"number": 4.208, "median_distance_angstrom": 2.872}}, "Te": {"As": {"number": 0.331, "median_distance_angstrom": 2.659}, "In": {"number": 1.185, "median_distance_angstrom": 2.872}, "Te": {"number": 1.019, "median_distance_angstrom": 2.879}}}, "spectrum": {"note": "Near and below the gap it includes the defect states that so fast a quench leaves. There one cell's transition can dominate, and so coarse a mesh can exaggerate it.", "photon_energy_ev": [0.3, 0.8, 1.3, 1.8, 2.3, 2.8, 3.3, 3.8], "epsilon_2": [0.0, 3.782, 7.204, 13.299, 16.272, 16.529, 14.205, 11.237]}, "each_cells_hse06_gap_between_levels_at_gamma_ev": [1.072, 0.856, 0.699, 0.779], "hse06_shift_of_the_spectrum_ev": 0.321, "each_cells_refractive_index": [4.129, 4.021, 4.322, 4.176], "notes_on_the_results": {"why_null": "Values of youngs_modulus_gpa and reuss_lower_bound_on_youngs_modulus_gpa that aren't known to be sound are left out.", "remarks": ["Cell 1 gave no response to a field. Its Born charges missed their sum rule by over 0.1 e an atom, as a stalled run's can, and it is left out.", "Cell 3 gave no response to a field. The electrons didn't reach self-consistency.", "Cell 4 gave no response to a field. Its electrons didn't converge along every axis, and its response is left out.", "HSE06's highest filled and lowest empty levels at Γ may be a defect's.", "HSE06's shift is how much further apart it puts the six levels on each side of the gap, on average, than r²SCAN does.", "Tauc's line is fitted to the cells' mean r²SCAN spectrum of independent electrons, raised by HSE06's shift, where α is 100,000 to 400,000 cm⁻¹.", "The cells that have a spectrum have a mean density of 5.695 g/cm³.", "These cells' mean spectrum absorbs at the index's wavelength (α is about 40,000 cm⁻¹, before any cap), so that figure is the real part.", "The index depends on the place and the shape of its cut. With a linear ramp from 0.2 eV below the cut to 0.2 eV above it, in place of the cap, it would be 4.179."]}, "run_times": ["melt and quench on a learned NEP in LAMMPS, and an anneal on PET-MAD-S 1.6, 6 runs (97 to 103 atoms): 1,175 to 1,326 s each on 4 vCPUs (AMD EPYC).", "r²SCAN+rVV10 relaxation in VASP, 6 runs (97 to 103 atoms): 598 to 2,977 s each on 16 vCPUs (AMD EPYC, Intel Xeon).", "r²SCAN response to a field in VASP, 3 runs (97 to 103 atoms): 1,366 to 7,911 s each on 16 vCPUs (AMD EPYC, Intel Xeon).", "r²SCAN+rVV10 elastic constants in VASP, 6 runs (97 to 103 atoms): 883 to 1,308 s each on 16 vCPUs (AMD EPYC, Intel Xeon).", "HSE06 levels in VASP, 4 runs (97 to 103 atoms): 171 to 351 s each on 16 vCPUs (AMD EPYC, Intel Xeon).", "r²SCAN optical spectrum in VASP, 4 runs (97 to 103 atoms): 504 to 652 s each on 16 vCPUs (AMD EPYC).", "r²SCAN+rVV10 force constants in VASP, 2 runs (103 atoms): 564 to 965 s each on 16 vCPUs (AMD EPYC).", "r²SCAN response to a field in VASP, with no result: 14,255 s on 16 vCPUs (AMD EPYC)."]}